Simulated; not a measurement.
{"formula": "Pb3Bi2S6", "space_group": "Cmcm", "property": "relaxed structure and ground state", "method": {"name": "optB86b-vdW", "program": "VASP 6.6.1", "in_general": "The crystal is relaxed with density functional theory in VASP, a plane-wave PAW code, using optB86b-vdW, a nonlocal van der Waals functional, with spin. DFT starts from a learned potential's guess (PET-MAD or PET-OMat) where that lies near the starting structure, and from the starting structure too where the guess goes far. A few collinear magnetic orders are tried wherever a moment survives, and the relaxation keeps the starting symmetry unless such an order lowers it. All this is at 0 K, for perfectly ordered crystals, without zero-point energy, spin–orbit coupling or a Hubbard U. VASP gives the energies, forces and stresses, and our own optimiser moves the atoms and the cell, with the stress corrected for the finite cutoff.", "caveats": ["Spin–orbit coupling, which is left out, may narrow or close this gap. In our tests on 266 insulators with bismuth, pooled over methods from PBE and r²SCAN to hybrids and G₀W₀, it took 0.45 eV off the gap in the median, and up to 1.7.", "The real crystal has Pb and Bi mixed almost equally on two sites. This is an ordered model of it, with Bi on the one that it seems to prefer."]}, "structure": {"cell": {"a": 4.096, "b": 13.455, "c": 20.709}, "sites": [["Pb", "4c", 0, 0.1784, 0.25], ["Bi", "8f", 0, 0.0842, 0.6337], ["Pb", "8f", 0, 0.3571, 0.5457], ["S", "4a", 0, 0, 0], ["S", "4c", 0, 0.8262, 0.25], ["S", "8f", 0, 0.275, 0.1027], ["S", "8f", 0, 0.45, 0.6653]], "relaxed_in": "optB86b-vdW", "starting_structure": "a guess, made by exchanging Pb and Bi on two sites of an entry of the Crystallography Open Database", "before_relaxation": {"space_group": "Cmcm", "cell": {"a": 4.09, "b": 13.58, "c": 20.51}, "sites": [["Pb", "4c", 0, 0.1632, 0.25], ["Bi", "8f", 0, 0.082, 0.6428], ["Pb", "8f", 0, 0.3622, 0.5441], ["S", "4a", 0, 0, 0], ["S", "4c", 0, 0.81, 0.25], ["S", "8f", 0, 0.275, 0.087], ["S", "8f", 0, 0.457, 0.673]]}}, "values": {"volume_Å3_per_atom": 25.94, "density_g_per_cm3": 7.17, "formation_energy_eV_per_atom": -0.511, "band_gap_eV": 0.7, "least_direct_gap_eV": 0.7, "magnetic_order": "none"}, "notes_on_the_results": {"notes": ["Relaxed Pb₃Bi₂S₆: space group Cmcm, 22 atoms in the primitive cell, 25.94 Å³ per atom, 7.17 g/cm³", "Neighbours: Pb1 has 8 S (2 at 2.85, 4 at 3.20 and 2 at 3.32 Å, the nearest two 92° apart). Bi has 6 S at 2.69 to 2.99 Å [BiS₆ octahedron, uneven bonds, angles 85 to 95°]. Pb2 has 6 S (1 at 2.77, 4 at 2.96 and 1 at 3.27 Å). S1 has 4 Pb at 2.96 Å and 2 Bi at 2.99 Å. S2 has 2 Bi at 2.69 Å and 2 Pb at 2.85 Å. S3 has 2 Bi at 2.86 Å and 4 Pb (2 at 2.96, 1 at 3.27 and 1 at 3.32 Å). S4 has 3 Pb (1 at 2.77 and 2 at 3.20 Å) and 2 Bi at 2.81 Å.", "DFT ends in this structure both from the starting structure and from a learned potential's guess.", "Formation energy: −0.511 eV per atom, from fcc Pb (space group Fm-3m), rhombohedral Bi (space group R-3m) and orthorhombic S₈ (space group Fddd).", "Magnetism: no moments survive from a start with parallel spins.", "Band gap (optB86b-vdW): 0.70 eV, direct, at the zone-boundary point k = (0, 1, 0). Spin–orbit coupling, which is left out, may narrow or close this gap. In our tests on 266 insulators with bismuth, pooled over methods from PBE and r²SCAN to hybrids and G₀W₀, it took 0.45 eV off the gap in the median, and up to 1.7. Here k is in the reciprocal axes of the conventional cell."]}, "run_times": {"this_calculation": ["The learned potential PET-MAD, first guess at the structure, which DFT may not use (22 atoms): 9 s on 4 vCPUs (Intel Xeon).", "VASP, optB86b-vdW single point, 2 runs (22 atoms, 12 k-points, spin-polarised, light settings): 94 s to 2.6 min each on 32 vCPUs.", "The learned potential PET-OMat, finite-difference Hessian to precondition DFT's relaxation, 4 runs (22 atoms): 12 to 16 s each on 4 vCPUs (AMD EPYC), summing to 56 s.", "VASP, optB86b-vdW relaxation, 4 runs (22 atoms): from 5.8 min (40 k-points, 3 steps) to 10 min (24 k-points, 5 steps) on 32 vCPUs (AMD EPYC), summing to 32 min.", "VASP, optB86b-vdW single point with band energies (22 atoms, 40 k-points, bands at 75 k-points): 7.3 min on 32 vCPUs (AMD EPYC).", "Together these used 23 vCPU-hours."]}}